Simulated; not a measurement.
{"formula": "Ag3BiS3", "space_group": "R3c", "property": "large polarons", "method": {"name": "r²SCAN, by Fröhlich's model and Feynman's solution of it, from the band masses, the Born charges and the vibrations at Γ", "program": "dft", "known_error": "In our tests on six simple semiconductors and halides, the electrons' coupling lay within 20% of the value that follows from measurements in five (listed by Devreese, arXiv:cond-mat/0004497) and was half of it in CuCl (whose measured phonon we took from memory), and holes, edges of d or f bands and compounds of Pb, Bi or Po weren't tested."}, "notes": ["Spin–orbit coupling is left out. Where an edge is made of the levels of Bi, other than s levels, it can change that carrier's mass severalfold, and the other values change with the mass.", "Masses are in electron masses, at the polar phonons' energy from each band edge, and α is the Fröhlich coupling. The model leaves out short-range forces, which can trap a carrier whatever its α.", "Here k is in the reciprocal vectors of the cell that is given.", "The remaining notes are on the crystal's structure and ground state.", "r²SCAN puts Cu's and Ag's filled d levels too high, so such a compound's gap is typically 0.6 to 1.1 eV too narrow, and can close.", "With spin–orbit coupling a gap in r²SCAN is usually too narrow, so it needn't be nearer the real one than the gap without."], "caution": "Some of these results are doubtful; see the notes after them.", "structure": {"cell": {"a": 11.275, "c": 8.705}, "sites": [["Ag", "18b", 0.0344, 0.3006, 0], ["Bi", "6a", 0, 0, 0.3194], ["S", "18b", 0.2132, 0.4414, 0.3288]], "relaxed_in": "r²SCAN", "starting_structure": "a guess, made by putting other elements into another crystal's structure, and relaxing or resizing it with learned potentials"}, "values": {"electron_frohlich_coupling": null, "electron_polaron_binding_meV": null, "electron_polaron_mass_m_e": null, "hole_frohlich_coupling": null, "hole_polaron_binding_meV": null, "hole_polaron_mass_m_e": null, "mean_longitudinal_polar_phonon_meV": null}, "ground_state": {"method": "r²SCAN", "program": "dft", "energy_above_hull_meV_per_atom": 16, "magnetic_order": "none"}, "notes_on_the_results": {"notes": ["A polar vibration is so soft that the coupling depends on small errors in the forces. The lowest polar one lies at 21 cm⁻¹, and its kinetic energy is 88% Ag. Adding (2.5 meV)² to the square of each vibration's energy changes the coupling by more than our limit of 8%.", "ε∞ is 8.50 and ε₀ is 15.3, and 1/ε∞ − 1/ε₀, as a mean over directions, is 0.0523. The longitudinal polar modes that screen most lie between 3 and 38 meV. One mean stands for them only roughly. Of all this, only ε∞ counts as a value.", "Electrons, at the zone-boundary point k = (0.5, 0.5, 0): the conductivity mass is 0.44, and α uses ⟨√m⟩² = 0.46. Summed over the polar modes, α is 1.30, and with a mean phonon of 13 meV the length √(ħ/2mω) is 25.3 Å. The polaron is bound by 17.1 meV, and its mass is 0.56. None of these numbers for the electrons counts as a value, since they rest on that soft vibration, and since in r²SCAN another valley at a point near k = (0.49, 0, 0.12), or a flat stretch of the band, lies within 0.05 eV of their edge, and the model leaves that out.", "Holes, at Γ: the conductivity mass is 0.49, and α uses ⟨√m⟩² = 0.50. Summed over the polar modes, α is 1.35, and with a mean phonon of 13 meV the length √(ħ/2mω) is 24.2 Å. The polaron is bound by 17.8 meV, and its mass is 0.63. None of these numbers for the holes counts as a value, since they rest on that soft vibration.", "The lowest vibration at Γ, at 20 cm⁻¹, is too near zero to tell whether the crystal would distort.", "With so narrow a calculated gap, ε∞ and a light band's mass can be far off, and the polarons' values with them.", "The remaining notes are on the crystal's structure and ground state.", "Another structure of this formula, one built by analogy with a form of Ag₃SbS₃, in space group P2_1/c, lies 11 meV per atom below the crystal."]}, "run_times": {"this_property": ["r²SCAN DFPT Γ-point phonons, permittivity and Born charges with their ground state (14 atoms, 54 k-points, further k-points of its own for the field's response): 48 s on 16 vCPUs (AMD EPYC).", "r²SCAN DFPT Γ-point phonons with their ground state (14 atoms, 6×6×6 k-mesh): 77 s on 16 vCPUs (AMD EPYC).", "r²SCAN single point with band energies, 2 runs (14 atoms, 28 k-points): 22 s (bands at 56 k-points) and 32 s (bands at 105 k-points) on 16 vCPUs (Intel Xeon).", "r²SCAN single point with band energies, 2 runs (14 atoms, 28 k-points, bands at 11 k-points): 15 to 16 s each on 4 vCPUs (Intel Xeon).", "Together these used 50 vCPU-minutes."]}}